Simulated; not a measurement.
{"formula": "K2ErYTe4", "space_group": "P2/m", "property": "refractive index and optical absorption", "method": {"name": "r²SCAN+rVV10 by independent particles, moved to HSE06's gap, without excitons, local fields, phonons or spin–orbit coupling", "program": "our DFT code", "known_error": "We have no test with 4f electrons held in the core, and in our tests on 54 other crystals with direct gaps over 1.2 eV, it missed the refractive index measured below the gap by 3% on average."}, "notes": ["If p, d or f levels of Te form a band edge, spin–orbit coupling mixes them, which can brighten a weak or forbidden transition, though not one that parity forbids. The 4f electrons of Er are held in the core, so every transition from or to them is missing, and the real crystal can absorb light below these onsets.", "The onsets share the error of HSE06's gap. In our tests on six semiconductors with 4f electrons in the core, HSE06's gap was narrower than the measured one, mostly an edge of absorption, by 0.35 eV on average and by up to 0.6.", "The remaining notes are on the crystal's structure and ground state.", "Er is calculated as trivalent, with its 4f electrons held in the core, so their moment and levels are left out. Its PAW file is pslibrary's, regenerated with an added f projector that was set by agreement with VASP.", "The gap in r²SCAN+rVV10 is typically 20 to 30% too narrow, by our tests.", "With spin–orbit coupling a gap in r²SCAN+rVV10 is usually too narrow, so it needn't be nearer the real one than the gap without.", "The ground state's values with spin–orbit coupling are our DFT code's without it, plus the changes that VASP finds in r²SCAN, since our DFT code can't add it with our PAW files that hold 4f electrons in the core."], "caution": "Some of these results are doubtful; see the notes after them.", "structure": {"cell": {"a": 7.697, "b": 4.443, "c": 8.494, "beta": 107.59}, "sites": [["K", "1a", 0, 0, 0], ["K", "1e", 0.5, 0.5, 0], ["Er", "1f", 0, 0.5, 0.5], ["Y", "1g", 0.5, 0, 0.5], ["Te", "2m", 0.2345, 0, 0.71], ["Te", "2n", 0.2604, 0.5, 0.2887]], "relaxed_in": "r²SCAN+rVV10", "starting_structure": "a calculated one from the Alexandria database"}, "values": {"refractive_index_at_long_wavelengths": 2.48, "electronic_permittivity": 6.17, "refractive_index_at_589_nm": 2.77, "refractive_index_at_589_nm_by_polarisation": {"perpendicular to the ab plane": 2.57, "along b": 2.86, "along a": 2.86}, "birefringence_at_long_wavelengths": 0.163, "birefringence_at_589_nm": 0.291, "abbe_number": null, "onset_of_direct_absorption_at_1_per_μm_eV": 2.94, "onset_above_band_gap_eV": 0.99, "onset_of_direct_absorption_at_10_per_μm_eV": 2.99, "direct_absorption_at_589_nm_per_μm": 0, "efficiency_of_an_ideal_solar_cell_0.5_μm_thick_by_direct_absorption_percent": 3.6}, "ground_state": {"method": "r²SCAN+rVV10", "program": "our DFT code", "energy_above_hull_meV_per_atom": 0, "magnetic_order_without_4f_moments": "none"}, "notes_on_the_results": {"notes": ["Every transition is moved up by 0.37 eV, which makes the least direct gap 1.96 eV, as in HSE06. That is also its band gap, to within 0.02 eV.", "The transition across r²SCAN+rVV10's least direct gap, at Γ, is forbidden or nearly so: its Kane energy 2|p|²/m is under 0.01 eV. The first transition at that point whose mean Kane energy is 1 eV or more lies 1.01 eV higher.", "Direct absorption that is under 1 per μm, but can still matter in a thick piece, begins at the least direct gap of 1.96 eV.", "The polarisations' onsets lie close together: their spread, from where one reaches 1 per μm to where all do, is 0.05 eV.", "Up to 9 eV, the mean ε₂, smoothed by 0.1 eV, has peaks of 12 at 3.3 eV, 9.3 at 5.3 eV and 8.8 at 6.3 eV.", "The mean index rises by 0.3291 from 656 to 486 nm, for an Abbe number of 5.4, which doesn't count, since the crystal absorbs at or near those wavelengths.", "Sunlight (AM1.5G) offers 15.7 mA/cm² above the band gap of 1.95 eV, of which a film 500 nm thick on a mirror, with no reflection at its front, absorbs 2.4. With only the radiative loss of a perfect absorber with that gap, a film's efficiency would be 3.6%.", "Spin–orbit coupling, which is left out, narrows the least direct gap by an estimated 0.30 eV, and may move the onsets by as much. A solar cell's efficiency could be far from this one.", "The remaining notes are on the crystal's structure and ground state.", "The ground state's band edges weren't searched for again with spin–orbit coupling, so its gap with that may be too wide."]}, "run_times": {"this_property": ["Our DFT code, HSE06 single point with band energies (8 atoms, 45 k-points, bands at 4 k-points): 2.2 min on 16 vCPUs (Intel Xeon).", "Our DFT code, r²SCAN+rVV10 single point with independent-particle optics (8 atoms, 60 k-points, 30-point k-mesh for the optics, 110 bands, k·p interpolation between the k-points): 70 s on 4 vCPUs (Intel Xeon).", "Our DFT code, r²SCAN+rVV10 single point with independent-particle optics (8 atoms, 60 k-points, 1 k-point for the optics, 27 empty bands): 38 s on 4 vCPUs (Intel Xeon).", "Together these used 42 vCPU-minutes."]}}